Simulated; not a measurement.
{"material": "amorphous Si₂₀In₁₂Te₆₈", "nominal_atomic_percent": {"In": 12.0, "Si": 20.0, "Te": 68.0}, "how_its_cells_were_made": "A learned potential (a NEP) cooled 6 melts of about 100 atoms (starting temperature 1200 K) at 0.7 K/ps, under 0.3 GPa, and another, PET-MAD, annealed them. VASP, in r²SCAN+rVV10 without spin, then relaxed each glass's atoms and volume at 0 K. The melts were cooled under a load, which was chosen to bring six trial glasses near their measured densities. So fast a quench leaves more disorder than a real glass has, and the composition may really crystallise or unmix.", "cell": "Number 3 of 6. One cell's values scatter about the glass's.", "atoms_in_the_cell": {"In": 12, "Si": 20, "Te": 68}, "structure": {"method": "A learned potential's quench, last relaxed in r²SCAN+rVV10 by our DFT code.", "cubic_cell_side_angstrom": 15.233, "positions_angstrom": {"In": [[1.86, 4.54, 13.42], [1.02, 15.15, 8.07], [13.01, 14.89, 5.52], [0.1, 0.93, 11.47], [0.25, 10.69, 0.15], [0.46, 3.63, 2.24], [3.6, 13.72, 10.24], [10.35, 13.36, 11.25], [0.56, 5.55, 5.64], [5.64, 9.57, 9.14], [11.31, 10.49, 8.03], [13.1, 8.04, 5.54]], "Si": [[3.23, 2.71, 10.14], [9.02, 3.61, 6.31], [8.19, 4.55, 2.82], [7.14, 14.51, 4.67], [8.48, 4.48, 11.39], [8.43, 2.21, 3.06], [9.82, 1.89, 4.92], [11.43, 12.37, 14.21], [8.24, 3.1, 9.46], [9.19, 7.3, 13.13], [3.69, 11.9, 13.56], [5.25, 12.8, 1.78], [12.6, 11.81, 2.56], [13.88, 2.34, 14.5], [5.99, 5.26, 2.26], [5.29, 7.86, 5.37], [11.29, 10.17, 14.9], [3.09, 9.86, 12.49], [13.91, 7.73, 8.96], [7.92, 6.05, 14.66]], "Te": [[10.31, 0.97, 11.51], [2.47, 6.78, 7.27], [5.02, 8.34, 11.83], [4.29, 14.94, 0.91], [1.56, 12.99, 14.35], [14.98, 9.43, 7.34], [14.93, 7.28, 3.56], [12.31, 2.26, 4.71], [2.64, 6.12, 11.0], [2.42, 5.35, 0.87], [12.84, 13.54, 0.7], [0.55, 1.38, 0.59], [1.64, 9.92, 10.36], [14.37, 4.29, 12.96], [7.62, 12.99, 2.66], [10.87, 3.95, 12.23], [13.44, 9.17, 14.07], [4.54, 3.48, 1.07], [5.54, 13.27, 6.19], [0.79, 13.61, 10.46], [4.61, 5.6, 4.34], [3.29, 12.09, 3.2], [5.42, 11.01, 0.02], [10.92, 9.95, 2.12], [13.35, 5.13, 2.04], [0.55, 13.81, 5.64], [14.29, 1.87, 8.9], [2.03, 8.63, 14.4], [2.5, 14.74, 3.72], [1.17, 2.97, 4.83], [9.06, 0.97, 0.93], [9.73, 5.62, 1.14], [2.65, 1.85, 12.51], [14.97, 11.06, 2.92], [13.42, 5.75, 7.39], [12.49, 14.9, 8.34], [6.37, 7.37, 7.6], [10.49, 3.48, 8.36], [6.63, 9.47, 3.92], [7.8, 10.66, 10.53], [9.1, 15.05, 6.19], [6.53, 1.15, 15.12], [1.28, 4.11, 9.31], [6.18, 1.52, 4.01], [9.05, 5.72, 4.9], [5.19, 13.59, 12.43], [3.49, 11.39, 8.63], [13.76, 11.88, 8.03], [8.4, 6.91, 10.76], [10.6, 9.14, 5.72], [6.75, 3.41, 7.45], [11.52, 6.42, 13.42], [12.66, 12.08, 12.0], [9.22, 12.34, 8.82], [3.05, 8.96, 5.68], [7.72, 0.84, 10.42], [7.14, 11.04, 6.16], [11.4, 12.88, 4.49], [9.04, 9.68, 13.81], [6.09, 7.25, 0.71], [5.03, 4.38, 10.26], [15.13, 7.43, 11.18], [11.79, 8.51, 9.97], [6.94, 4.09, 13.39], [3.76, 0.84, 8.47], [9.09, 13.25, 13.79], [11.96, 2.89, 0.77], [13.13, 0.42, 13.06]]}}, "density": {"method": "The volume that VASP's r²SCAN+rVV10 gave after the learned potential's quench.", "known_error": "It was about 4% under the measured density in 32 chalcogenide glasses and films.", "g_per_cm3": 4.99}, "thermal_conductivity": {"method": "Calculated by the harmonic theory of Allen and Feldman, in r²SCAN+rVV10 without spin, by our plane-wave PAW DFT code. That relaxed the cell's atoms again at its volume, to 0.003 eV/Å, and found its force constants by perturbation theory, at 300 eV and Γ. They were interpolated to 4×4×4 wavevectors. The long-ranged forces of the Born charges are left out in this cell, where the filled and empty levels at that k-point, which may be a defect's, lie within 0.5 eV, and the levels there are smeared by 0.05 eV. A mode's diffusivity sums its couplings to the others by the heat flux, and we gave that sum's delta function a Gaussian's standard deviation of 0.32 meV, which is four spacings of the lower half of the modes. The modes have Bose–Einstein statistics, and the structure is frozen at every temperature. Anharmonicity, the long free paths of sound waves, any electrons' heat and a film's interfaces are left out.", "known_error": "It usually reads low, and it failed its check on changes. For about 35 chalcogenide glasses and films at room temperature, it gave a median of about 0.75 of the measured value, and 0.6 to 1.15 for eight in ten. Most bulk selenides read about 0.7, as did Ge₂Sb₂Te₅, the best-measured film, while one laboratory's films and two Te-rich glasses mostly read high. It followed the changes among bulk Ge–Ga–Se glasses, but among like tellurides it did worse than assuming none. Other temperatures are unchecked, and many such glasses soften or crystallise below 600 K.", "at_300_k_w_per_m_k": 0.119, "along_x_y_and_z_at_300_k_w_per_m_k": [0.102, 0.121, 0.133], "by_temperature_w_per_m_k": {"100 K": 0.111, "150 K": 0.115, "200 K": 0.117, "250 K": 0.118, "300 K": 0.119, "400 K": 0.119, "500 K": 0.12, "600 K": 0.12}}, "run_times": ["r²SCAN+rVV10 relaxation, perturbation theory and Allen–Feldman sums in our DFT code (100 atoms): 3,021 s on 16 vCPUs (AMD EPYC)."]}